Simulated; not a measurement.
{"series": "Core levels after adsorption of SiMe3(NEt2) on Ru(0001)", "what_changes": "how the surface is ended", "about": "These values are gathered from the members' own records, and the series may have further members that aren't given here. A pair of members is compared in the methods that have both. The methods disagree on it if two put it in opposite orders, each by more than any stated margin, and it's otherwise too close to tell if one is within that margin. Signs are counted likewise. A percentage is null where the mean size is within the margin. Agreement between methods doesn't show that they're right.", "quantities": [{"quantity": "Si 2p3/2 binding energy from the Fermi level, in eV", "methods_and_checks": ["Plane-wave PAW DFT in VASP 6.6.1, as the difference of total energies with and without a core hole, corrected on a surface for the hole's periodic images. Each functional takes the same structure, which r²SCAN+rVV10 in our DFT code relaxed, mostly from a learned potential's proposal. Each element's binding energies are tied to one measured line, so the functionals' agreement on their size shows little, and it's their changes between members that test them. The runs have a frozen core, and on our test molecules r²SCAN's 2p shifts of Al, Si, P and S were on average 6 to 7% larger than all-electron PySCF's, by up to 0.6 eV, and some metals' were off by as large a share or more. A small shift whose initial- and final-state parts nearly cancel can be off by a larger one. A member with unlike atoms of an element gives the sort that its note names. Unless the quantity names an element, that atom can be of another element from one member to the next, as the one that binds comes first. Outside metals each face has its own zero, its vacuum level, so a change of binding energy between faces includes that of their potentials, and spectra wouldn't show it as it stands. Members can differ in their site and coverage, and their own records have the known errors."], "members": [{"member": "bare Ru(0001)", "note": "2p3/2 of Si in SiMe3(NEt2), bonded to N and 3 C; its own record has a doubt; its sort is unchecked against measurements. With a hole in every cell the work function is under 2 eV, so the species probably draws too many electrons.", "r²SCAN": 101.13, "RPBE": 101.07, "PBEsol": 100.98}, {"member": "Ru(0001), with a full layer of H in fcc hollows", "note": "2p3/2 of Si in SiMe3(NEt2) (which has no bond to the surface), bonded to N and 3 C; its own record has a doubt; its sort is unchecked against measurements. With a hole in every cell the work function is under 2 eV, so the species probably draws too many electrons.", "r²SCAN": 100.1, "RPBE": 100.17, "PBEsol": 100.11}, {"member": "Ru(0001), with a quarter layer of O in hcp hollows (2×2)", "note": "2p3/2 of Si in SiMe3(NEt2), bonded to N and 3 C; its own record has a doubt; its sort is unchecked against measurements. With a hole in every cell the work function is under 2 eV, so the species probably draws too many electrons.", "r²SCAN": 100.46, "RPBE": 100.5, "PBEsol": 100.42}], "agreement": {"margin": 0.1, "all methods": {"on_each_member's_sign": {"agree": 3, "disagree": 0}, "on_each_pair's_order": {"agree": 3, "disagree": 0}}, "RPBE against r²SCAN": {"on_each_member's_sign": {"agree": 3, "disagree": 0}, "on_each_pair's_order": {"agree": 3, "disagree": 0}, "mean_difference": 0.0167, "mean_absolute_difference_as_percent_of_the_mean_size": 0.1, "mean_absolute_difference_in_changes_between_members_as_percent_of_their_mean_size": 12.6}, "PBEsol against r²SCAN": {"on_each_member's_sign": {"agree": 3, "disagree": 0}, "on_each_pair's_order": {"agree": 3, "disagree": 0}, "mean_difference": -0.06, "mean_absolute_difference_as_percent_of_the_mean_size": 0.1, "mean_absolute_difference_in_changes_between_members_as_percent_of_their_mean_size": 15.5}}}, {"quantity": "shift from free SiMe3(NEt2)'s Si bonded to N and 3 C, in eV", "methods_and_checks": ["Plane-wave PAW DFT in VASP 6.6.1, as the difference of total energies with and without a core hole, corrected on a surface for the hole's periodic images. Each functional takes the same structure, which r²SCAN+rVV10 in our DFT code relaxed, mostly from a learned potential's proposal. Each element's binding energies are tied to one measured line, so the functionals' agreement on their size shows little, and it's their changes between members that test them. The runs have a frozen core, and on our test molecules r²SCAN's 2p shifts of Al, Si, P and S were on average 6 to 7% larger than all-electron PySCF's, by up to 0.6 eV, and some metals' were off by as large a share or more. A small shift whose initial- and final-state parts nearly cancel can be off by a larger one. A member with unlike atoms of an element gives the sort that its note names. Unless the quantity names an element, that atom can be of another element from one member to the next, as the one that binds comes first. Outside metals each face has its own zero, its vacuum level, so a change of binding energy between faces includes that of their potentials, and spectra wouldn't show it as it stands. Members can differ in their site and coverage, and their own records have the known errors."], "members": [{"member": "bare Ru(0001)", "note": "2p3/2 of Si in SiMe3(NEt2), bonded to N and 3 C; counted from free SiMe3(NEt2)'s Si bonded to N and 3 C; its own record has a doubt; its sort is unchecked against measurements. With a hole in every cell the work function is under 2 eV, so the species probably draws too many electrons.", "r²SCAN": 0.42, "RPBE": 0.25, "PBEsol": 0.39}, {"member": "Ru(0001), with a full layer of H in fcc hollows", "note": "2p3/2 of Si in SiMe3(NEt2) (which has no bond to the surface), bonded to N and 3 C; counted from free SiMe3(NEt2)'s Si bonded to N and 3 C; its own record has a doubt; its sort is unchecked against measurements. With a hole in every cell the work function is under 2 eV, so the species probably draws too many electrons.", "r²SCAN": -0.66, "RPBE": -0.67, "PBEsol": -0.62}, {"member": "Ru(0001), with a quarter layer of O in hcp hollows (2×2)", "note": "2p3/2 of Si in SiMe3(NEt2), bonded to N and 3 C; counted from free SiMe3(NEt2)'s Si bonded to N and 3 C; its own record has a doubt; its sort is unchecked against measurements. With a hole in every cell the work function is under 2 eV, so the species probably draws too many electrons.", "r²SCAN": -0.08, "RPBE": -0.16, "PBEsol": -0.04}], "agreement": {"margin": 0.1, "all methods": {"on_each_member's_sign": {"agree": 2, "disagree": 0, "too_close_to_tell": 1}, "on_each_pair's_order": {"agree": 3, "disagree": 0}}, "RPBE against r²SCAN": {"on_each_member's_sign": {"agree": 2, "disagree": 0, "too_close_to_tell": 1}, "on_each_pair's_order": {"agree": 3, "disagree": 0}, "mean_difference": -0.0867, "mean_absolute_difference_as_percent_of_the_mean_size": 22.4, "mean_absolute_difference_in_changes_between_members_as_percent_of_their_mean_size": 14.8}, "PBEsol against r²SCAN": {"on_each_member's_sign": {"agree": 2, "disagree": 0, "too_close_to_tell": 1}, "on_each_pair's_order": {"agree": 3, "disagree": 0}, "mean_difference": 0.0167, "mean_absolute_difference_as_percent_of_the_mean_size": 9.5, "mean_absolute_difference_in_changes_between_members_as_percent_of_their_mean_size": 6.5}}}, {"quantity": "N 1s binding energy from the Fermi level, in eV", "methods_and_checks": ["Plane-wave PAW DFT in VASP 6.6.1, as the difference of total energies with and without a core hole, corrected on a surface for the hole's periodic images. Each functional takes the same structure, which r²SCAN+rVV10 in our DFT code relaxed, mostly from a learned potential's proposal. Each element's binding energies are tied to one measured line, so the functionals' agreement on their size shows little, and it's their changes between members that test them. The runs have a frozen core, and on our test molecules r²SCAN's 2p shifts of Al, Si, P and S were on average 6 to 7% larger than all-electron PySCF's, by up to 0.6 eV, and some metals' were off by as large a share or more. A small shift whose initial- and final-state parts nearly cancel can be off by a larger one. A member with unlike atoms of an element gives the sort that its note names. Unless the quantity names an element, that atom can be of another element from one member to the next, as the one that binds comes first. Outside metals each face has its own zero, its vacuum level, so a change of binding energy between faces includes that of their potentials, and spectra wouldn't show it as it stands. Members can differ in their site and coverage, and their own records have the known errors."], "members": [{"member": "bare Ru(0001)", "note": "1s of N in SiMe3(NEt2), bonded to 2 C and Si, and to Ru of the surface; its sort is unchecked against measurements", "r²SCAN": 399.08, "RPBE": 399.06, "PBEsol": 399.14}, {"member": "Ru(0001), with a full layer of H in fcc hollows", "note": "1s of N in SiMe3(NEt2) (which has no bond to the surface), bonded to 2 C and Si; its own record has a doubt; its sort is unchecked against measurements. With a hole in every cell the work function is under 2 eV, so the species probably draws too many electrons.", "r²SCAN": 397.6, "RPBE": 397.68, "PBEsol": 397.76}, {"member": "Ru(0001), with a quarter layer of O in hcp hollows (2×2)", "note": "1s of N in SiMe3(NEt2), bonded to 2 C and Si; its own record has a doubt; its sort is unchecked against measurements. With a hole in every cell the work function is under 2 eV, so the species probably draws too many electrons.", "r²SCAN": 398.02, "RPBE": 398.08, "PBEsol": 398.13}], "agreement": {"margin": 0.1, "all methods": {"on_each_member's_sign": {"agree": 3, "disagree": 0}, "on_each_pair's_order": {"agree": 3, "disagree": 0}}, "RPBE against r²SCAN": {"on_each_member's_sign": {"agree": 3, "disagree": 0}, "on_each_pair's_order": {"agree": 3, "disagree": 0}, "mean_difference": 0.04, "mean_absolute_difference_as_percent_of_the_mean_size": 0.0, "mean_absolute_difference_in_changes_between_members_as_percent_of_their_mean_size": 6.8}, "PBEsol against r²SCAN": {"on_each_member's_sign": {"agree": 3, "disagree": 0}, "on_each_pair's_order": {"agree": 3, "disagree": 0}, "mean_difference": 0.11, "mean_absolute_difference_as_percent_of_the_mean_size": 0.0, "mean_absolute_difference_in_changes_between_members_as_percent_of_their_mean_size": 6.8}}}, {"quantity": "shift from free SiMe3(NEt2)'s N bonded to 2 C and Si, in eV", "methods_and_checks": ["Plane-wave PAW DFT in VASP 6.6.1, as the difference of total energies with and without a core hole, corrected on a surface for the hole's periodic images. Each functional takes the same structure, which r²SCAN+rVV10 in our DFT code relaxed, mostly from a learned potential's proposal. Each element's binding energies are tied to one measured line, so the functionals' agreement on their size shows little, and it's their changes between members that test them. The runs have a frozen core, and on our test molecules r²SCAN's 2p shifts of Al, Si, P and S were on average 6 to 7% larger than all-electron PySCF's, by up to 0.6 eV, and some metals' were off by as large a share or more. A small shift whose initial- and final-state parts nearly cancel can be off by a larger one. A member with unlike atoms of an element gives the sort that its note names. Unless the quantity names an element, that atom can be of another element from one member to the next, as the one that binds comes first. Outside metals each face has its own zero, its vacuum level, so a change of binding energy between faces includes that of their potentials, and spectra wouldn't show it as it stands. Members can differ in their site and coverage, and their own records have the known errors."], "members": [{"member": "bare Ru(0001)", "note": "1s of N in SiMe3(NEt2), bonded to 2 C and Si, and to Ru of the surface; counted from free SiMe3(NEt2)'s N bonded to 2 C and Si; its sort is unchecked against measurements", "r²SCAN": 0.75, "RPBE": 0.59, "PBEsol": 0.77}, {"member": "Ru(0001), with a full layer of H in fcc hollows", "note": "1s of N in SiMe3(NEt2) (which has no bond to the surface), bonded to 2 C and Si; counted from free SiMe3(NEt2)'s N bonded to 2 C and Si; its own record has a doubt; its sort is unchecked against measurements. With a hole in every cell the work function is under 2 eV, so the species probably draws too many electrons.", "r²SCAN": -0.78, "RPBE": -0.81, "PBEsol": -0.75}, {"member": "Ru(0001), with a quarter layer of O in hcp hollows (2×2)", "note": "1s of N in SiMe3(NEt2), bonded to 2 C and Si; counted from free SiMe3(NEt2)'s N bonded to 2 C and Si; its own record has a doubt; its sort is unchecked against measurements. With a hole in every cell the work function is under 2 eV, so the species probably draws too many electrons.", "r²SCAN": -0.15, "RPBE": -0.23, "PBEsol": -0.12}], "agreement": {"margin": 0.1, "all methods": {"on_each_member's_sign": {"agree": 3, "disagree": 0}, "on_each_pair's_order": {"agree": 3, "disagree": 0}}, "RPBE against r²SCAN": {"on_each_member's_sign": {"agree": 3, "disagree": 0}, "on_each_pair's_order": {"agree": 3, "disagree": 0}, "mean_difference": -0.09, "mean_absolute_difference_as_percent_of_the_mean_size": 16.1, "mean_absolute_difference_in_changes_between_members_as_percent_of_their_mean_size": 8.5}, "PBEsol against r²SCAN": {"on_each_member's_sign": {"agree": 3, "disagree": 0}, "on_each_pair's_order": {"agree": 3, "disagree": 0}, "mean_difference": 0.0267, "mean_absolute_difference_as_percent_of_the_mean_size": 4.8, "mean_absolute_difference_in_changes_between_members_as_percent_of_their_mean_size": 0.7}}}, {"quantity": "C 1s binding energy from the Fermi level, in eV", "methods_and_checks": ["Plane-wave PAW DFT in VASP 6.6.1, as the difference of total energies with and without a core hole, corrected on a surface for the hole's periodic images. Each functional takes the same structure, which r²SCAN+rVV10 in our DFT code relaxed, mostly from a learned potential's proposal. Each element's binding energies are tied to one measured line, so the functionals' agreement on their size shows little, and it's their changes between members that test them. The runs have a frozen core, and on our test molecules r²SCAN's 2p shifts of Al, Si, P and S were on average 6 to 7% larger than all-electron PySCF's, by up to 0.6 eV, and some metals' were off by as large a share or more. A small shift whose initial- and final-state parts nearly cancel can be off by a larger one. A member with unlike atoms of an element gives the sort that its note names. Unless the quantity names an element, that atom can be of another element from one member to the next, as the one that binds comes first. Outside metals each face has its own zero, its vacuum level, so a change of binding energy between faces includes that of their potentials, and spectra wouldn't show it as it stands. Members can differ in their site and coverage, and their own records have the known errors."], "members": [{"member": "bare Ru(0001)", "note": "1s of C in SiMe3(NEt2), bonded to 2 H, N and C; its sort is unchecked against measurements", "r²SCAN": 285.75, "RPBE": 285.67, "PBEsol": 285.63}, {"member": "Ru(0001), with a full layer of H in fcc hollows", "note": "1s of C in SiMe3(NEt2) (which has no bond to the surface), bonded to 2 H, N and C; its sort is unchecked against measurements", "r²SCAN": 284.8, "RPBE": 284.85, "PBEsol": 284.81}, {"member": "Ru(0001), with a quarter layer of O in hcp hollows (2×2)", "note": "1s of C in SiMe3(NEt2), bonded to 3 H and Si; the mean of 2 at 284.23 and 1 at 283.59 in r²SCAN; its own record has a doubt; its sort is unchecked against measurements. With a hole in every cell the work function is under 2 eV, so the species probably draws too many electrons.", "r²SCAN": 284.02, "RPBE": 284.11, "PBEsol": 284.03}]}, {"quantity": "shift from free SiMe3(NEt2)'s C bonded to 2 H, N and C, in eV", "methods_and_checks": ["Plane-wave PAW DFT in VASP 6.6.1, as the difference of total energies with and without a core hole, corrected on a surface for the hole's periodic images. Each functional takes the same structure, which r²SCAN+rVV10 in our DFT code relaxed, mostly from a learned potential's proposal. Each element's binding energies are tied to one measured line, so the functionals' agreement on their size shows little, and it's their changes between members that test them. The runs have a frozen core, and on our test molecules r²SCAN's 2p shifts of Al, Si, P and S were on average 6 to 7% larger than all-electron PySCF's, by up to 0.6 eV, and some metals' were off by as large a share or more. A small shift whose initial- and final-state parts nearly cancel can be off by a larger one. A member with unlike atoms of an element gives the sort that its note names. Unless the quantity names an element, that atom can be of another element from one member to the next, as the one that binds comes first. Outside metals each face has its own zero, its vacuum level, so a change of binding energy between faces includes that of their potentials, and spectra wouldn't show it as it stands. Members can differ in their site and coverage, and their own records have the known errors."], "members": [{"member": "bare Ru(0001)", "note": "1s of C in SiMe3(NEt2), bonded to 2 H, N and C; counted from free SiMe3(NEt2)'s C bonded to 2 H, N and C; its sort is unchecked against measurements", "r²SCAN": -0.33, "RPBE": -0.5, "PBEsol": -0.34}, {"member": "Ru(0001), with a full layer of H in fcc hollows", "note": "1s of C in SiMe3(NEt2) (which has no bond to the surface), bonded to 2 H, N and C; counted from free SiMe3(NEt2)'s C bonded to 2 H, N and C; its sort is unchecked against measurements", "r²SCAN": -1.32, "RPBE": -1.35, "PBEsol": -1.3}, {"member": "Ru(0001), with a quarter layer of O in hcp hollows (2×2)", "note": "1s of C in SiMe3(NEt2), bonded to 2 H, N and C; counted from free SiMe3(NEt2)'s C bonded to 2 H, N and C; its sort is unchecked against measurements", "r²SCAN": -0.64, "RPBE": -0.72, "PBEsol": -0.62}], "agreement": {"margin": 0.1, "all methods": {"on_each_member's_sign": {"agree": 3, "disagree": 0}, "on_each_pair's_order": {"agree": 3, "disagree": 0}}, "RPBE against r²SCAN": {"on_each_member's_sign": {"agree": 3, "disagree": 0}, "on_each_pair's_order": {"agree": 3, "disagree": 0}, "mean_difference": -0.0933, "mean_absolute_difference_as_percent_of_the_mean_size": 12.2, "mean_absolute_difference_in_changes_between_members_as_percent_of_their_mean_size": 14.1}, "PBEsol against r²SCAN": {"on_each_member's_sign": {"agree": 3, "disagree": 0}, "on_each_pair's_order": {"agree": 3, "disagree": 0}, "mean_difference": 0.01, "mean_absolute_difference_as_percent_of_the_mean_size": 2.2, "mean_absolute_difference_in_changes_between_members_as_percent_of_their_mean_size": 3.0}}}, {"quantity": "shift from free SiMe3(NEt2)'s C bonded to 3 H and Si, in eV", "methods_and_checks": ["Plane-wave PAW DFT in VASP 6.6.1, as the difference of total energies with and without a core hole, corrected on a surface for the hole's periodic images. Each functional takes the same structure, which r²SCAN+rVV10 in our DFT code relaxed, mostly from a learned potential's proposal. Each element's binding energies are tied to one measured line, so the functionals' agreement on their size shows little, and it's their changes between members that test them. The runs have a frozen core, and on our test molecules r²SCAN's 2p shifts of Al, Si, P and S were on average 6 to 7% larger than all-electron PySCF's, by up to 0.6 eV, and some metals' were off by as large a share or more. A small shift whose initial- and final-state parts nearly cancel can be off by a larger one. A member with unlike atoms of an element gives the sort that its note names. Unless the quantity names an element, that atom can be of another element from one member to the next, as the one that binds comes first. Outside metals each face has its own zero, its vacuum level, so a change of binding energy between faces includes that of their potentials, and spectra wouldn't show it as it stands. Members can differ in their site and coverage, and their own records have the known errors."], "members": [{"member": "bare Ru(0001)", "note": "1s of C in SiMe3(NEt2), bonded to 3 H and Si; counted from free SiMe3(NEt2)'s C bonded to 3 H and Si; its own record has a doubt; its sort is unchecked against measurements. With a hole in every cell the work function is under 2 eV, so the species probably draws too many electrons.", "r²SCAN": 0.58, "RPBE": 0.34, "PBEsol": 0.51}, {"member": "Ru(0001), with a full layer of H in fcc hollows", "note": "1s of C in SiMe3(NEt2) (which has no bond to the surface), bonded to 3 H and Si; counted from free SiMe3(NEt2)'s C bonded to 3 H and Si; its own record has a doubt; its sort is unchecked against measurements. With a hole in every cell the work function is under 2 eV, so the species probably draws too many electrons.", "r²SCAN": -0.12, "RPBE": -0.24, "PBEsol": -0.15}, {"member": "Ru(0001), with a quarter layer of O in hcp hollows (2×2)", "note": "1s of C in SiMe3(NEt2), bonded to 3 H and Si; the mean of 2 at -0.14 and 1 at -0.77 in r²SCAN; counted from free SiMe3(NEt2)'s C bonded to 3 H and Si; its own record has a doubt; its sort is unchecked against measurements. With a hole in every cell the work function is under 2 eV, so the species probably draws too many electrons.", "r²SCAN": -0.35, "RPBE": -0.41, "PBEsol": -0.3}], "agreement": {"margin": 0.1, "all methods": {"on_each_member's_sign": {"agree": 3, "disagree": 0}, "on_each_pair's_order": {"agree": 3, "disagree": 0}}, "RPBE against r²SCAN": {"on_each_member's_sign": {"agree": 3, "disagree": 0}, "on_each_pair's_order": {"agree": 3, "disagree": 0}, "mean_difference": -0.14, "mean_absolute_difference_as_percent_of_the_mean_size": 40.0, "mean_absolute_difference_in_changes_between_members_as_percent_of_their_mean_size": 19.4}, "PBEsol against r²SCAN": {"on_each_member's_sign": {"agree": 3, "disagree": 0}, "on_each_pair's_order": {"agree": 3, "disagree": 0}, "mean_difference": -0.0167, "mean_absolute_difference_as_percent_of_the_mean_size": 14.3, "mean_absolute_difference_in_changes_between_members_as_percent_of_their_mean_size": 12.9}}}, {"quantity": "shift from free SiMe3(NEt2)'s C bonded to 3 H and C, in eV", "methods_and_checks": ["Plane-wave PAW DFT in VASP 6.6.1, as the difference of total energies with and without a core hole, corrected on a surface for the hole's periodic images. Each functional takes the same structure, which r²SCAN+rVV10 in our DFT code relaxed, mostly from a learned potential's proposal. Each element's binding energies are tied to one measured line, so the functionals' agreement on their size shows little, and it's their changes between members that test them. The runs have a frozen core, and on our test molecules r²SCAN's 2p shifts of Al, Si, P and S were on average 6 to 7% larger than all-electron PySCF's, by up to 0.6 eV, and some metals' were off by as large a share or more. A small shift whose initial- and final-state parts nearly cancel can be off by a larger one. A member with unlike atoms of an element gives the sort that its note names. Unless the quantity names an element, that atom can be of another element from one member to the next, as the one that binds comes first. Outside metals each face has its own zero, its vacuum level, so a change of binding energy between faces includes that of their potentials, and spectra wouldn't show it as it stands. Members can differ in their site and coverage, and their own records have the known errors."], "members": [{"member": "bare Ru(0001)", "note": "1s of C in SiMe3(NEt2), bonded to 3 H and C; counted from free SiMe3(NEt2)'s C bonded to 3 H and C; its own record has a doubt; its sort is unchecked against measurements. With a hole in every cell the work function is under 2 eV, so the species probably draws too many electrons.", "r²SCAN": 0.23, "RPBE": 0.06, "PBEsol": 0.2}, {"member": "Ru(0001), with a full layer of H in fcc hollows", "note": "1s of C in SiMe3(NEt2) (which has no bond to the surface), bonded to 3 H and C; counted from free SiMe3(NEt2)'s C bonded to 3 H and C; its sort is unchecked against measurements", "r²SCAN": -1.08, "RPBE": -1.12, "PBEsol": -1.07}, {"member": "Ru(0001), with a quarter layer of O in hcp hollows (2×2)", "note": "1s of C in SiMe3(NEt2), bonded to 3 H and C; the mean of 1 at -0.07 and 1 at -0.77 in r²SCAN; counted from free SiMe3(NEt2)'s C bonded to 3 H and C; its own record has a doubt; its sort is unchecked against measurements. With a hole in every cell the work function is under 2 eV, so the species probably draws too many electrons.", "r²SCAN": -0.42, "RPBE": -0.5, "PBEsol": -0.39}], "agreement": {"margin": 0.1, "all methods": {"on_each_member's_sign": {"agree": 2, "disagree": 0, "too_close_to_tell": 1}, "on_each_pair's_order": {"agree": 3, "disagree": 0}}, "RPBE against r²SCAN": {"on_each_member's_sign": {"agree": 2, "disagree": 0, "too_close_to_tell": 1}, "on_each_pair's_order": {"agree": 3, "disagree": 0}, "mean_difference": -0.0967, "mean_absolute_difference_as_percent_of_the_mean_size": 16.8, "mean_absolute_difference_in_changes_between_members_as_percent_of_their_mean_size": 9.9}, "PBEsol against r²SCAN": {"on_each_member's_sign": {"agree": 3, "disagree": 0}, "on_each_pair's_order": {"agree": 3, "disagree": 0}, "mean_difference": 0.00333, "mean_absolute_difference_as_percent_of_the_mean_size": 4.0, "mean_absolute_difference_in_changes_between_members_as_percent_of_their_mean_size": 4.6}}}, {"quantity": "shift from the substrate's own line, of a surface atom that the species has changed, in eV", "methods_and_checks": ["Plane-wave PAW DFT in VASP 6.6.1, as the difference of total energies with and without a core hole, corrected on a surface for the hole's periodic images. Each functional takes the same structure, which r²SCAN+rVV10 in our DFT code relaxed, mostly from a learned potential's proposal. Each element's binding energies are tied to one measured line, so the functionals' agreement on their size shows little, and it's their changes between members that test them. The runs have a frozen core, and on our test molecules r²SCAN's 2p shifts of Al, Si, P and S were on average 6 to 7% larger than all-electron PySCF's, by up to 0.6 eV, and some metals' were off by as large a share or more. A small shift whose initial- and final-state parts nearly cancel can be off by a larger one. A member with unlike atoms of an element gives the sort that its note names. Unless the quantity names an element, that atom can be of another element from one member to the next, as the one that binds comes first. Outside metals each face has its own zero, its vacuum level, so a change of binding energy between faces includes that of their potentials, and spectra wouldn't show it as it stands. Members can differ in their site and coverage, and their own records have the known errors."], "members": [{"member": "bare Ru(0001)", "note": "3d5/2 of surface Ru bonded to 9 Ru, and to N of the species; its sort is unchecked against measurements", "r²SCAN": -0.29, "RPBE": -0.28, "PBEsol": -0.24}, {"member": "Ru(0001), with a quarter layer of O in hcp hollows (2×2)", "note": "3d5/2 of surface Ru bonded to H and 9 Ru; its sort is unchecked against measurements", "r²SCAN": -0.45, "RPBE": -0.43, "PBEsol": -0.39}], "agreement": {"margin": 0.1, "all methods": {"on_each_member's_sign": {"agree": 2, "disagree": 0}, "on_each_pair's_order": {"agree": 1, "disagree": 0}}, "RPBE against r²SCAN": {"on_each_member's_sign": {"agree": 2, "disagree": 0}, "on_each_pair's_order": {"agree": 1, "disagree": 0}, "mean_difference": 0.015, "mean_absolute_difference_as_percent_of_the_mean_size": 4.1, "mean_absolute_difference_in_changes_between_members_as_percent_of_their_mean_size": 6.3}, "PBEsol against r²SCAN": {"on_each_member's_sign": {"agree": 2, "disagree": 0}, "on_each_pair's_order": {"agree": 1, "disagree": 0}, "mean_difference": 0.055, "mean_absolute_difference_as_percent_of_the_mean_size": 14.9, "mean_absolute_difference_in_changes_between_members_as_percent_of_their_mean_size": 6.3}}}]}